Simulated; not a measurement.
{"formula": "SrSc2F8", "space_group": "C2/m", "property": "point defect", "of": {"defect": "La on Sr's site"}, "method": {"name": "r²SCAN supercell at one k-point, searched from several starting structures in PBEsol, corrected for its size, and set against HSE06's band edges", "program": "VASP 6.6.1, with our DFT code for the band edges and the permittivity, and pydefect 0.10.1 for the correction"}, "notes": ["Charges from +1 to −1 were calculated, in a supercell of 66 atoms whose images lie 9.5 Å apart. There, at one mean-value k-point, away from Γ, VASP relaxed ten defect structures with PBEsol, and then, with r²SCAN, the best at each charge that the defect held. A relaxation stops, often at its first step in the second functional, once it is predicted to gain under 4 meV more in the first or 8 meV in the second, and that gain is counted. One that runs out of steps may have up to 50 meV left. The size correction (after Kumagai and Oba) uses a static permittivity of 10.9 to 13.7 by axis.", "The remaining notes are on the crystal's structure and ground state.", "The gap of a halide in r²SCAN is typically 25 to 35% too narrow, by our tests."], "caution": "Some of these results are doubtful; see the notes after them.", "structure": {"cell": {"a": 6.547, "b": 9.784, "c": 4.026, "beta": 100.07}, "sites": [["Sr", "2a", 0, 0, 0], ["Sc", "4h", 0, 0.3237, 0.5], ["F", "4g", 0, 0.2593, 0], ["F", "4i", 0.3928, 0, 0.2216], ["F", "8j", 0.1894, 0.1388, 0.5674]], "relaxed_in": "r²SCAN", "starting_structure": "a calculated one from the Alexandria database"}, "values": {"host_band_gap_eV": 8.1, "stable_charges": [1, 0], "further_charges_may_be_stable": true, "transition_levels": [{"charges": "+1/0", "above_valence_band_eV": null, "below_conduction_band_eV": null}], "formation_energy_with_fermi_level_at_valence_band_top_eV": {"+1": -6.78, "0": null}, "formation_energy_with_fermi_level_in_mid_gap_eV": -2.73, "growth_for_these_energies": {"favours_the_defect": "most", "chemical_potentials_from_elements_at_0_K_eV": {"La": -1.01, "Sr": -1.51}, "in_equilibrium_with": ["the phases into which the crystal would decompose, in its place", "elemental Sc", "solid ScF₃ from the Materials Project", "solid Sr₂ScF₇ from the Materials Project", "solid LaF₃ from the Materials Project"]}, "unpaired_electrons": {"+1": 0, "0": 1}}, "ground_state": {"method": "r²SCAN", "program": "our DFT code", "energy_above_hull_meV_per_atom": 13, "magnetic_order": "none"}, "notes_on_the_results": {"notes": ["Aligned by the mean electrostatic potential, HSE06's valence-band top lies 1.06 eV below r²SCAN's, and its conduction-band bottom 0.77 eV above r²SCAN's, whose gap is 6.28 eV with the supercell's settings. Unless it is said below, a deep level stays put while those edges move, so its depth changes by that edge's shift.", "It isn't known whether the defect can turn negative.", "At a charge of +1, it has 12 F at 2.48 to 2.69 Å, where Sr had 12 F at 2.54 to 2.76 Å. At a charge of 0 the defect has the localised electron. 99% of its orbital is on one La. The La's 12 bonds to F, of 2.48 to 2.69 Å, lengthen by between 0.09 and 0.16 Å.", "These energies put the crystal 13 meV per atom above its competing phases of other formulas, which is within the functional's error, so it is taken as level with them, which narrows the chemical potentials' range or fixes them.", "The following capture's numbers are only for information, and aren't settled, since the energy of one of its two charges isn't. At a charge of 0 the defect can capture a hole from the valence-band top, which frees 6.50 eV. The atoms then move, by 2.1 amu^½ Å in mass-weighted distance, and give 1.35 eV to phonons, so the emission peaks at 5.15 eV. Of that relaxation, 0.63 eV is the correction for the cell's size, mostly for the ions' polarisation beyond it. The motion and its forces are only those within the cell. By the forces that set off that motion, the phonons' mean energy is 52 meV, and so the Huang–Rhys factor is 26. That makes the band 0.62 eV wide at half its height in the cold, and 0.71 eV at 300 K. The two states' parabolas cross 4.9 eV up, which is the classical barrier to capture without light. Any error in HSE06's gap passes into these energies.", "Where La has a partly filled d or f shell, its levels are less sure, since r²SCAN misplaces such a shell. At a charge of −1 the extra electrons spread widely from each of the search's usual starting structures that settled in PBEsol, whose conduction band lies too low. A DX centre isn't ruled out.", "At a charge of 0 the electron settles on La, whose empty 4f levels r²SCAN puts too low, so that charge's energy and levels aren't settled.", "These numbers aren't settled, and are only for information. With the Fermi level at the valence-band top, the formation energy came out at −0.28 eV at a charge of 0. A localised carrier's energy is from an orbital of the distorted cell without it, and moves with its band edge from r²SCAN to HSE06. Counted from the valence-band top, the runs put the level (+1/0) at 6.50 eV.", "F₂ is taken as no richer than at 1000 K and 1 bar, and all else is at 0 K. With the Fermi level less than 6.78 eV above the valence-band top its energy is below zero, so it would form until it had pushed the Fermi level back.", "Only the nearest neighbours are listed, so longer bonds may be left out. HSE06 often makes so wide a gap too narrow, by a few tenths of an eV or, in the widest, by over 2 eV, so levels may lie further from one edge or both than is given, and one just inside the true gap may be missed. The edges' error also passes into the formation energies of charged states, and of those with a shallow or localised carrier."], "on_the_method": {"known_error": "Twenty donors' levels were 0.15 eV from measured ones on average, but the seven deeper than 0.1 eV were 0.4 off and the worst 1.4; formation energies were 0.5 eV off for Schottky and Frenkel pairs, nearly all in halides, and a like calculation of neutral oxygen vacancies was 0.8 eV off."}}, "run_times": {"this_property": ["Our DFT code, r²SCAN single point (11 atoms, 80 k-points): 13 s on 4 vCPUs (Intel Xeon).", "Our DFT code, HSE06 single point with band energies (11 atoms, 45 k-points, bands at 3 k-points): 24 s on 16 vCPUs (AMD EPYC).", "Our DFT code, r²SCAN single point with band energies (11 atoms, 175 k-points, bands at 4 k-points): 20 s on 4 vCPUs (Intel Xeon).", "Our DFT code, r²SCAN DFPT Γ-point phonons, permittivity and Born charges with their ground state (11 atoms, 80 k-points, further k-points of its own for the field's response): 18 s on 16 vCPUs (AMD EPYC).", "pydefect, finite-size charge corrections, 18 runs: 2 to 3 s each on 4 vCPUs, summing to 43 s.", "Its runs, timed or not, include those on the perfect crystal, and any on an element, but not those behind its hull of competing phases."]}}